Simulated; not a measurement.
{"formula": "SrScSi4N7", "space_group": "P6_3mc", "property": "pair of antisites", "of": {"defect": "Sc and Si on each other's sites", "charge": 0}, "method": {"name": "r²SCAN supercell, relaxed in a fixed cell", "program": "dft", "known_error": "It wasn't checked against measurement; in our tests larger cells changed it by up to 0.52 eV, and may change it by more where the two atoms aren't neighbours or leave their sites."}, "notes": ["Two nearby atoms of unlike elements, from among Sc, Si and Sr, were exchanged in a supercell of 78 atoms that repeats every 10.2 Å, and all atoms were relaxed in the fixed cell.", "Only the neutral defect was calculated, though in a crystal with a gap a charged one may cost less.", "An element's sites are numbered in the order in which the structure lists them.", "The remaining notes are on the crystal's structure and ground state.", "The gap in r²SCAN is typically 20 to 30% too narrow, by our tests."], "structure": {"cell": {"a": 5.898, "c": 9.603}, "sites": [["Sr", "2b", "1/3", "2/3", 0], ["Sc", "2b", "1/3", "2/3", 0.3727], ["Si", "2a", 0, 0, 0.4463], ["Si", "6c", 0.1737, 0.8263, 0.6826], ["N", "2a", 0, 0, 0.2546], ["N", "6c", 0.1572, 0.8428, 0.5051], ["N", "6c", 0.4921, 0.5079, 0.7393]], "relaxed_in": "r²SCAN", "starting_structure": "a calculated one from the Materials Cloud three-dimensional crystals database, as copied in the data set Massive Atomic Diversity"}, "values": {"energy_to_exchange_two_nearby_atoms_eV": 4.14}, "ground_state": {"method": "r²SCAN", "program": "dft", "energy_above_hull_meV_per_atom": 0, "magnetic_order": "none"}, "notes_on_the_results": {"notes": ["The cheapest pair that stays exchanged is Sc–Si2 (3.39 Å), whose exchange takes 4.14 eV.", "The mean distance to the atoms that were nearest to each site goes from 2.20 to 2.01 Å with Si on Sc's site (6 N, which end at 1.82 to 2.13 Å) and from 1.76 to 2.03 Å with Sc on Si2's site (4 N, which end at 1.97 to 2.12 Å). The distances that shorten by 0.4 Å or more, to under 3.6 Å, are 2 N–N from 3.12 to 2.70 Å.", "The crystal's gap in r²SCAN is 3.56 eV, and the swap leaves no level deep in it, and no free electrons or holes. Its empty levels lie down to about 0.2 eV under the conduction band.", "A learned potential (PET-OMat) gave DFT its first guesses, and found no other low minimum by pushing the atoms around this pair, leaving aside any in which it goes back. Also relaxed: Sc–Si2 (3.47 Å), 0.04 eV higher; Sc–Si1 (3.48 Å), 0.78 eV higher; Sc–Sr (3.62 Å), 1.03 eV higher. Si2–Sr (3.46 Å) doesn't count, since on relaxing one of the two atoms goes back to its own site. Further pairs were relaxed only with that potential, which puts Sc–Sr (3.58 Å), Si2–Sr (3.43 Å) and Si1–Sr (3.44 Å) higher, though it can misrank them."]}, "run_times": {"this_property": ["The learned potential PET-OMat, relaxations of a supercell with an antisite pair (78 atoms, 8 defect positions): 81 s on 16 vCPUs (AMD EPYC).", "r²SCAN relaxation in a fixed cell, 7 runs (78 atoms, 2×2×2 k-mesh): from 24 s (6 steps) to 75 s (19 steps) on 16 vCPUs, summing to 4.7 min.", "r²SCAN single point, 12 runs (78 atoms): from 23 s (2×2×2 k-mesh, spin-polarised) to 32 s (25 k-points) on 16 vCPUs (AMD EPYC), summing to 5.5 min.", "r²SCAN single point, 2 runs (26 atoms): 11 s (24 k-points) and 17 s (75 k-points) on 4 vCPUs (AMD EPYC).", "Together these used 3.1 vCPU-hours.", "Its runs, timed or not, include those on the perfect crystal."]}}